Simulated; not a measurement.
{"formula": "Y3Zn11", "space_group": "Immm", "property": "phonon-limited electrical resistivity", "method": {"name": "Harmonic phonons and their coupling to the electrons by linear response in r²SCAN, without spin–orbit coupling, and then the Boltzmann equation, whose result our own script scales to the converged plasma energy", "program": "dft", "known_error": "In our tests it gave 0.35 to 1.6 times the measured resistivities of 37 compounds, and typically 0.85 times."}, "notes": ["The mesh of phonons stands for a supercell 13 Å wide. The electrons' smearing of 0.4 eV, with which the phonons were calculated, can hide a weak charge-density wave. For the sums over the Fermi surface, the phonons and their coupling were interpolated onto a much denser mesh.", "The resistivity that is given without an axis is the inverse of the conductivity's mean over directions, the mean free path is a mean too, and the plasma energy a root mean square.", "In our tests on 20 superconductors, λ in r²SCAN was typically 1.5 times the value inferred from experiment."], "caution": "Some of these results are doubtful; see the notes after them.", "values": {"resistivity_300K_microohm_cm": 31, "resistivity_by_axis_300K_microohm_cm": {"a": 20, "b": 44, "c": 40}, "resistivity_rise_300K_percent_per_K": 0.35, "resistivity_77K_microohm_cm": 5.8, "resistivity_of_8nm_wire_along_best_of_three_axes_300K_microohm_cm": 31, "current_weighted_mean_free_path_300K_nm": 5.6, "drude_lifetime_300K_fs": 8.8, "electronic_thermal_conductivity_by_wiedemann_franz_300K_W_per_m_K": 24, "plasma_energy_eV": 4.2, "plasma_energy_by_axis_eV": {"a": 5.2, "b": 3.6, "c": 3.7}, "root_mean_square_fermi_speed_1e6_m_per_s": 0.54, "states_of_both_spins_at_fermi_level_per_eV_per_atom": 0.41, "electron_phonon_coupling_lambda": 0.45, "transport_electron_phonon_coupling": 0.47, "phonon_energy_below_which_half_of_the_transport_coupling_lies_meV": 12, "phonon_energy_below_which_half_of_the_resistivity_at_77K_lies_meV": 11}, "structure": {"cell": {"a": 4.33, "b": 8.804, "c": 12.794}, "sites": [["Y", "2a", 0, 0, 0], ["Y", "4i", 0, 0, 0.2936], ["Zn", "2d", 0.5, 0, 0.5], ["Zn", "4h", 0, 0.1829, 0.5], ["Zn", "8l", 0, 0.2815, 0.139], ["Zn", "8l", 0, 0.3598, 0.3428]], "relaxed_in": "r²SCAN", "starting_structure": "a calculated one from the Materials Project"}, "ground_state": {"method": "r²SCAN", "program": "dft", "energy_above_hull_meV_per_atom": 0, "magnetic_order": "none"}, "notes_on_the_results": {"notes": ["In μΩ cm, the resistivity is 1207 times the transport coupling, λ_tr, over the square of the plasma energy in eV, times 0.97 for how fully 300 K excites the phonons, and times 1.01 for the rest: the current favours the states that scatter least, and the bands change within kT of the Fermi level. The rise with temperature and the value at 77 K are by Ziman's formula, which at 77 K lay 10 to 80% above the full Boltzmann equation in our tests.", "The wire is a square one along a, the best of three directions at right angles, whose walls scatter every electron diffusely. Wires in other directions may differ: in our two tests on cubic metals, they gave up to 7% more in NiAl, and about twice as much in ReO₃.", "The mean free path isn't scaled to the converged plasma energy, and its convergence with the mesh for the Fermi surface wasn't checked. With an eighth of the points on the mesh for the Fermi surface, the resistivity comes out within 1%, and the wire's differs by under 1%. The full mesh's density of states is within 3% of the converged one. The phonons' own mesh wasn't refined. The phonons were calculated directly at none of the wavevectors that would double the primitive cell, so an instability there could be missed."]}, "run_times": {"this_property": ["r²SCAN single point (14 atoms, 48 k-points): 9 s on 4 vCPUs (AMD EPYC).", "r²SCAN single point (14 atoms, 400 k-points): 10 s on 16 vCPUs (AMD EPYC).", "r²SCAN relaxation (14 atoms, 144 k-points, 2 steps): 7 s on 16 vCPUs (AMD EPYC).", "r²SCAN DFPT electron–phonon coupling with its ground state, Boltzmann resistivity and Eliashberg equations (14 atoms, 243 k-points, 9-point q-mesh, 4,608-point fine k- and q-mesh): 78 min on 60 vCPUs (Intel Xeon).", "Together these used 78 vCPU-hours."]}}